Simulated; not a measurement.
{"formula": "Ag7Al3", "space_group": "Pmm2", "property": "plasma frequency and Fermi velocity", "method": {"name": "r²SCAN", "program": "The DFT code and BoltzTraP2 26.3.1", "known_error": "In our tests on 28 metals, its plasma frequencies missed the measured ones by 13% in the median and were mostly too high, most of all in the magnets Fe and FeSn, at 1.7 and 2.6 times the measured."}, "notes": ["BoltzTraP2 interpolated the bands from 3715 irreducible k-points. The sums over the Fermi surface are at 300 K, without spin–orbit coupling. The plasma frequency is Drude's, unscreened. All electrons are taken to have one mean free path λ, which isn't calculated. Correlations that make electrons heavier are left out."], "values": {"plasma_frequency_eV": 5.93, "rms_fermi_velocity_1e5_m_per_s": 8.96, "resistivity_times_mean_free_path_1e-16_ohm_m2": 13.5, "lowest_plasma_frequency_eV": 4.83, "highest_plasma_frequency_eV": 6.94, "resistivity_times_mean_free_path_along_best_axis_1e-16_ohm_m2": 10.8, "resistivity_times_mean_free_path_along_worst_axis_1e-16_ohm_m2": 19.0}, "structure": {"cell": {"a": 2.94, "b": 4.007, "c": 14.24}, "sites": [["Ag", "1a", 0, 0, 0], ["Ag", "1a", 0, 0, 0.1993], ["Ag", "1a", 0, 0, 0.4077], ["Ag", "1a", 0, 0, 0.6132], ["Ag", "1d", 0.5, 0.5, 0.3053], ["Ag", "1d", 0.5, 0.5, 0.511], ["Ag", "1d", 0.5, 0.5, 0.7198], ["Al", "1a", 0, 0, 0.8071], ["Al", "1d", 0.5, 0.5, 0.1091], ["Al", "1d", 0.5, 0.5, 0.9097]], "relaxed_in": "r²SCAN", "starting_structure": "a calculated one from the Alexandria database"}, "ground_state": {"method": "r²SCAN", "program": "dft", "energy_above_hull_meV_per_atom": 53, "magnetic_order": "none"}, "notes_on_the_results": {"notes": ["The plasma frequency is 6.94 eV along b, 5.83 along a and 4.83 along c, with a root mean square of 5.93. On their own k-mesh, these sums have 0.28 states per eV and atom at the Fermi level.", "The resistivity times λ is 10.8 × 10⁻¹⁶ Ω m² along b, 13.1 along a and 19.0 along c, with a harmonic mean of 13.5.", "The remaining notes are on the crystal's structure and ground state.", "Another structure of this formula, one from Alexandria in space group C2/m, lies 24 meV per atom below the crystal."]}, "run_times": {"this_property": ["r²SCAN single point with band energies, 13 runs (10 atoms, 252 k-points): from 18 s (bands at 98 k-points) to 65 s (bands at 929 k-points) on 16 vCPUs (Intel Xeon), summing to 7.5 min.", "BoltzTraP2, band interpolation and Boltzmann transport, 4 runs (10 atoms, 5 bands): from 13 s (228 irreducible k-points) to 20 s (1,488 irreducible k-points) on 4 vCPUs (AMD EPYC), summing to 66 s.", "BoltzTraP2, band interpolation and Boltzmann transport (10 atoms, 5 bands, 3,715 irreducible k-points): 46 s on 32 vCPUs (AMD EPYC).", "Together these used 2.5 vCPU-hours."]}}